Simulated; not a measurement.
{"series": "Guests in ordered TiAlN₂, on the N site", "what_changes": "the guest", "about": "These values are gathered from the members' own records, and the series may have further members that aren't given here. A pair of members is compared in the methods that have both. The methods disagree on it if two put it in opposite orders, each by more than any stated margin, and it's otherwise too close to tell if one is within that margin. Signs are counted likewise. A percentage is null where the mean size is within the margin. Agreement between methods doesn't show that they're right.", "quantities": [{"quantity": "the solution energy from the guest's element, with the replaced atom going to its own pure element, in eV", "methods_and_checks": ["Calculated in the DFT code at 0 K, at r²SCAN's structures, which began from a learned potential's search. The other methods are single points. These solution energies haven't been checked against measurements."], "members": [{"member": "Be", "r²SCAN": 7.13, "PBEsol": 6.89, "RPBE": 5.96, "optB86b-vdW": 6.86}, {"member": "Si", "r²SCAN": 8.78, "PBEsol": 8.28, "RPBE": 7.35, "optB86b-vdW": 8.33}, {"member": "Mn", "r²SCAN": 9.27, "PBEsol": 8.51, "RPBE": 7.65, "optB86b-vdW": 8.48}, {"member": "Fe", "r²SCAN": 8.75, "PBEsol": 7.82, "RPBE": 7.11, "optB86b-vdW": 7.79}, {"member": "Co", "r²SCAN": 7.75, "PBEsol": 7.13, "RPBE": 6.42, "optB86b-vdW": 7.1}, {"member": "Ni", "r²SCAN": 7.34, "PBEsol": 6.81, "RPBE": 6.11, "optB86b-vdW": 6.83}, {"member": "Cu", "r²SCAN": 8.54, "PBEsol": 7.93, "RPBE": 7.25, "optB86b-vdW": 7.99}, {"member": "Zn", "r²SCAN": 9.75, "PBEsol": 9.14, "RPBE": 8.48, "optB86b-vdW": 9.21}, {"member": "Ga", "r²SCAN": 9.81, "PBEsol": 9.31, "RPBE": 8.59, "optB86b-vdW": 9.38}, {"member": "Ru", "r²SCAN": 9.25, "PBEsol": 9.13, "RPBE": 7.96, "optB86b-vdW": 9.03}, {"member": "Rh", "r²SCAN": 8.19, "PBEsol": 7.97, "RPBE": 6.96, "optB86b-vdW": 7.91}, {"member": "Pd", "r²SCAN": 8.56, "PBEsol": 8.09, "RPBE": 7.24, "optB86b-vdW": 8.1}, {"member": "Ag", "r²SCAN": 11.1, "PBEsol": 10.25, "RPBE": 9.56, "optB86b-vdW": 10.32}, {"member": "Cd", "r²SCAN": 13.22, "PBEsol": 12.15, "RPBE": 11.55, "optB86b-vdW": 12.25}, {"member": "In", "r²SCAN": 14.35, "PBEsol": 13.37, "RPBE": 12.7, "optB86b-vdW": 13.49}, {"member": "Sn", "r²SCAN": 13.98, "PBEsol": 13.17, "RPBE": 12.27, "optB86b-vdW": 13.22}, {"member": "Sb", "r²SCAN": 12.89, "PBEsol": 12.16, "RPBE": 11.22, "optB86b-vdW": 12.21}, {"member": "Os", "r²SCAN": 10.36, "PBEsol": 10.24, "RPBE": 8.98, "optB86b-vdW": 10.08}, {"member": "Ir", "r²SCAN": 9.0, "PBEsol": 8.86, "RPBE": 7.69, "optB86b-vdW": 8.72}, {"member": "Pt", "r²SCAN": 8.51, "PBEsol": 8.19, "RPBE": 7.18, "optB86b-vdW": 8.11}, {"member": "Au", "r²SCAN": 10.27, "PBEsol": 9.59, "RPBE": 8.77, "optB86b-vdW": 9.62}, {"member": "Bi", "r²SCAN": 14.96, "PBEsol": 14.17, "RPBE": 13.25, "optB86b-vdW": 14.21}], "agreement": {"margin": 0.05, "PBEsol against r²SCAN": {"on_each_member's_sign": {"agree": 22, "disagree": 0}, "on_each_pair's_order": {"agree": 216, "disagree": 6, "too_close_to_tell": 9}, "mean_difference": -0.573, "mean_absolute_difference_as_percent_of_the_mean_size": 5.7, "mean_absolute_difference_in_changes_between_members_as_percent_of_their_mean_size": 12.9}, "RPBE against r²SCAN": {"on_each_member's_sign": {"agree": 22, "disagree": 0}, "on_each_pair's_order": {"agree": 222, "disagree": 3, "too_close_to_tell": 6}, "mean_difference": -1.43, "mean_absolute_difference_as_percent_of_the_mean_size": 14.2, "mean_absolute_difference_in_changes_between_members_as_percent_of_their_mean_size": 8.2}, "optB86b-vdW against r²SCAN": {"on_each_member's_sign": {"agree": 22, "disagree": 0}, "on_each_pair's_order": {"agree": 219, "disagree": 5, "too_close_to_tell": 7}, "mean_difference": -0.569, "mean_absolute_difference_as_percent_of_the_mean_size": 5.6, "mean_absolute_difference_in_changes_between_members_as_percent_of_their_mean_size": 10.5}}}, {"quantity": "the migration barrier of the guest and a vacancy as a pair, along the easiest direction, in eV", "methods_and_checks": ["Calculated in the DFT code at 0 K, at r²SCAN's structures, which began from a learned potential's search. The other methods are single points. In compounds, activation energies were on average 51% off the measured ones, and 9 of 10 were too high. That misses our mark for the values."], "members": [{"member": "Be", "r²SCAN": 2.4, "PBEsol": 2.1, "RPBE": 1.96, "optB86b-vdW": 2.16}, {"member": "Si", "r²SCAN": 3.63, "PBEsol": 3.09, "RPBE": 3.09, "optB86b-vdW": 3.25}, {"member": "Mn", "note": "Its own record lists a doubt.", "r²SCAN": 3.35, "PBEsol": 3.03, "RPBE": 2.84, "optB86b-vdW": 3.09}, {"member": "Fe", "note": "Its own record lists a doubt.", "r²SCAN": 3.54, "PBEsol": 3.2, "RPBE": 3.02, "optB86b-vdW": 3.26}, {"member": "Co", "note": "Its own record lists a doubt.", "r²SCAN": 3.66, "PBEsol": 3.27, "RPBE": 3.12, "optB86b-vdW": 3.37}, {"member": "Ni", "r²SCAN": 3.69, "PBEsol": 3.35, "RPBE": 3.2, "optB86b-vdW": 3.44}, {"member": "Cu", "r²SCAN": 3.7, "PBEsol": 3.33, "RPBE": 3.21, "optB86b-vdW": 3.43}, {"member": "Zn", "r²SCAN": 3.66, "PBEsol": 3.18, "RPBE": 3.13, "optB86b-vdW": 3.32}, {"member": "Ga", "r²SCAN": 3.95, "PBEsol": 3.38, "RPBE": 3.37, "optB86b-vdW": 3.54}, {"member": "Ru", "note": "Its own record lists a doubt.", "r²SCAN": 3.82, "PBEsol": 3.48, "RPBE": 3.32, "optB86b-vdW": 3.55}, {"member": "Rh", "r²SCAN": 3.89, "PBEsol": 3.54, "RPBE": 3.32, "optB86b-vdW": 3.6}, {"member": "Pd", "r²SCAN": 3.81, "PBEsol": 3.52, "RPBE": 3.3, "optB86b-vdW": 3.52}, {"member": "Ag", "r²SCAN": 3.7, "PBEsol": 3.35, "RPBE": 3.18, "optB86b-vdW": 3.38}, {"member": "Cd", "r²SCAN": 3.82, "PBEsol": 3.36, "RPBE": 3.23, "optB86b-vdW": 3.42}, {"member": "In", "note": "A host atom's hop limits the path, and atoms can take wrong sites well under its top. Cycles with two host atoms on wrong sites weren't tried, so the barrier is an upper bound. Its own record lists a doubt.", "r²SCAN": 3.62, "PBEsol": 3.36, "RPBE": 3.16, "optB86b-vdW": 3.42}, {"member": "Sn", "r²SCAN": 3.82, "PBEsol": 3.48, "RPBE": 3.32, "optB86b-vdW": 3.57}, {"member": "Sb", "r²SCAN": 3.73, "PBEsol": 3.47, "RPBE": 3.22, "optB86b-vdW": 3.45}, {"member": "Os", "r²SCAN": 3.73, "PBEsol": 3.41, "RPBE": 3.24, "optB86b-vdW": 3.48}, {"member": "Ir", "r²SCAN": 3.82, "PBEsol": 3.54, "RPBE": 3.36, "optB86b-vdW": 3.6}, {"member": "Pt", "r²SCAN": 4.0, "PBEsol": 3.64, "RPBE": 3.45, "optB86b-vdW": 3.65}, {"member": "Au", "r²SCAN": 3.88, "PBEsol": 3.48, "RPBE": 3.33, "optB86b-vdW": 3.5}, {"member": "Bi", "r²SCAN": 3.69, "PBEsol": 3.45, "RPBE": 3.2, "optB86b-vdW": 3.44}], "agreement": {"margin": 0.05, "PBEsol against r²SCAN": {"on_each_member's_sign": {"agree": 22, "disagree": 0}, "on_each_pair's_order": {"agree": 150, "disagree": 12, "too_close_to_tell": 69}, "mean_difference": -0.359, "mean_absolute_difference_as_percent_of_the_mean_size": 9.8, "mean_absolute_difference_in_changes_between_members_as_percent_of_their_mean_size": 35.3}, "RPBE against r²SCAN": {"on_each_member's_sign": {"agree": 22, "disagree": 0}, "on_each_pair's_order": {"agree": 167, "disagree": 0, "too_close_to_tell": 64}, "mean_difference": -0.515, "mean_absolute_difference_as_percent_of_the_mean_size": 14.0, "mean_absolute_difference_in_changes_between_members_as_percent_of_their_mean_size": 16.6}, "optB86b-vdW against r²SCAN": {"on_each_member's_sign": {"agree": 22, "disagree": 0}, "on_each_pair's_order": {"agree": 158, "disagree": 5, "too_close_to_tell": 68}, "mean_difference": -0.294, "mean_absolute_difference_as_percent_of_the_mean_size": 8.0, "mean_absolute_difference_in_changes_between_members_as_percent_of_their_mean_size": 24.9}}}, {"quantity": "the activation energy at a fixed concentration of vacancies, in eV", "methods_and_checks": ["Calculated in the DFT code at 0 K, at r²SCAN's structures, which began from a learned potential's search. The other methods are single points. In compounds, activation energies were on average 51% off the measured ones, and 9 of 10 were too high. That misses our mark for the values."], "members": [{"member": "Be", "r²SCAN": 1.79, "PBEsol": 1.61, "RPBE": 1.46, "optB86b-vdW": 1.64}, {"member": "Si", "r²SCAN": 2.72, "PBEsol": 2.47, "RPBE": 2.36, "optB86b-vdW": 2.54}, {"member": "Mn", "note": "Its own record lists a doubt.", "r²SCAN": 2.38, "PBEsol": 2.38, "RPBE": 2.14, "optB86b-vdW": 2.29}, {"member": "Fe", "note": "Its own record lists a doubt.", "r²SCAN": 2.31, "PBEsol": 2.27, "RPBE": 2.04, "optB86b-vdW": 2.26}, {"member": "Co", "note": "Its own record lists a doubt.", "r²SCAN": 2.46, "PBEsol": 2.37, "RPBE": 2.13, "optB86b-vdW": 2.39}, {"member": "Ni", "r²SCAN": 2.63, "PBEsol": 2.6, "RPBE": 2.34, "optB86b-vdW": 2.6}, {"member": "Cu", "r²SCAN": 2.69, "PBEsol": 2.65, "RPBE": 2.4, "optB86b-vdW": 2.65}, {"member": "Zn", "r²SCAN": 2.58, "PBEsol": 2.47, "RPBE": 2.23, "optB86b-vdW": 2.48}, {"member": "Ga", "r²SCAN": 2.85, "PBEsol": 2.61, "RPBE": 2.43, "optB86b-vdW": 2.65}, {"member": "Ru", "note": "Its own record lists a doubt.", "r²SCAN": 2.52, "PBEsol": 2.38, "RPBE": 2.18, "optB86b-vdW": 2.39}, {"member": "Rh", "r²SCAN": 2.74, "PBEsol": 2.64, "RPBE": 2.37, "optB86b-vdW": 2.63}, {"member": "Pd", "r²SCAN": 2.68, "PBEsol": 2.63, "RPBE": 2.36, "optB86b-vdW": 2.57}, {"member": "Ag", "r²SCAN": 2.48, "PBEsol": 2.51, "RPBE": 2.2, "optB86b-vdW": 2.44}, {"member": "Cd", "r²SCAN": 2.28, "PBEsol": 2.35, "RPBE": 2.01, "optB86b-vdW": 2.27}, {"member": "In", "note": "A host atom's hop limits the path, and atoms can take wrong sites well under its top. Cycles with two host atoms on wrong sites weren't tried, so the barrier is an upper bound. Its own record lists a doubt.", "r²SCAN": 1.78, "PBEsol": 2.06, "RPBE": 1.62, "optB86b-vdW": 1.95}, {"member": "Sn", "r²SCAN": 2.09, "PBEsol": 2.18, "RPBE": 1.87, "optB86b-vdW": 2.13}, {"member": "Sb", "r²SCAN": 2.52, "PBEsol": 2.59, "RPBE": 2.24, "optB86b-vdW": 2.47}, {"member": "Os", "r²SCAN": 2.31, "PBEsol": 2.21, "RPBE": 2.02, "optB86b-vdW": 2.22}, {"member": "Ir", "r²SCAN": 2.43, "PBEsol": 2.37, "RPBE": 2.14, "optB86b-vdW": 2.39}, {"member": "Pt", "r²SCAN": 2.68, "PBEsol": 2.61, "RPBE": 2.35, "optB86b-vdW": 2.56}, {"member": "Au", "r²SCAN": 2.57, "PBEsol": 2.55, "RPBE": 2.27, "optB86b-vdW": 2.48}, {"member": "Bi", "r²SCAN": 2.37, "PBEsol": 2.43, "RPBE": 2.1, "optB86b-vdW": 2.32}], "agreement": {"margin": 0.05, "PBEsol against r²SCAN": {"on_each_member's_sign": {"agree": 22, "disagree": 0}, "on_each_pair's_order": {"agree": 168, "disagree": 6, "too_close_to_tell": 57}, "mean_difference": -0.0418, "mean_absolute_difference_as_percent_of_the_mean_size": 3.9, "mean_absolute_difference_in_changes_between_members_as_percent_of_their_mean_size": 42.4}, "RPBE against r²SCAN": {"on_each_member's_sign": {"agree": 22, "disagree": 0}, "on_each_pair's_order": {"agree": 191, "disagree": 0, "too_close_to_tell": 40}, "mean_difference": -0.3, "mean_absolute_difference_as_percent_of_the_mean_size": 12.3, "mean_absolute_difference_in_changes_between_members_as_percent_of_their_mean_size": 19.9}, "optB86b-vdW against r²SCAN": {"on_each_member's_sign": {"agree": 22, "disagree": 0}, "on_each_pair's_order": {"agree": 191, "disagree": 1, "too_close_to_tell": 39}, "mean_difference": -0.07, "mean_absolute_difference_as_percent_of_the_mean_size": 3.6, "mean_absolute_difference_in_changes_between_members_as_percent_of_their_mean_size": 26.7}}}, {"quantity": "the binding energy of the lowest pair of the guest and a vacancy, positive where they attract, in eV", "methods_and_checks": ["Calculated in the DFT code at 0 K, at r²SCAN's structures, which began from a learned potential's search. The other methods are single points. In compounds, activation energies were on average 51% off the measured ones, and 9 of 10 were too high. That misses our mark for the values."], "members": [{"member": "Be", "r²SCAN": 0.6, "PBEsol": 0.49, "RPBE": 0.5, "optB86b-vdW": 0.52}, {"member": "Si", "r²SCAN": 0.91, "PBEsol": 0.62, "RPBE": 0.73, "optB86b-vdW": 0.71}, {"member": "Mn", "note": "Its own record lists a doubt.", "r²SCAN": 0.96, "PBEsol": 0.66, "RPBE": 0.7, "optB86b-vdW": 0.8}, {"member": "Fe", "note": "Its own record lists a doubt.", "r²SCAN": 1.23, "PBEsol": 0.92, "RPBE": 0.98, "optB86b-vdW": 1.0}, {"member": "Co", "note": "Its own record lists a doubt.", "r²SCAN": 1.2, "PBEsol": 0.9, "RPBE": 0.99, "optB86b-vdW": 0.98}, {"member": "Ni", "r²SCAN": 1.06, "PBEsol": 0.75, "RPBE": 0.86, "optB86b-vdW": 0.83}, {"member": "Cu", "r²SCAN": 1.01, "PBEsol": 0.68, "RPBE": 0.82, "optB86b-vdW": 0.78}, {"member": "Zn", "r²SCAN": 1.08, "PBEsol": 0.71, "RPBE": 0.89, "optB86b-vdW": 0.83}, {"member": "Ga", "r²SCAN": 1.11, "PBEsol": 0.78, "RPBE": 0.94, "optB86b-vdW": 0.89}, {"member": "Ru", "note": "Its own record lists a doubt.", "r²SCAN": 1.3, "PBEsol": 1.11, "RPBE": 1.14, "optB86b-vdW": 1.16}, {"member": "Rh", "r²SCAN": 1.15, "PBEsol": 0.91, "RPBE": 0.95, "optB86b-vdW": 0.97}, {"member": "Pd", "r²SCAN": 1.13, "PBEsol": 0.89, "RPBE": 0.95, "optB86b-vdW": 0.95}, {"member": "Ag", "r²SCAN": 1.22, "PBEsol": 0.84, "RPBE": 0.97, "optB86b-vdW": 0.94}, {"member": "Cd", "r²SCAN": 1.54, "PBEsol": 1.01, "RPBE": 1.22, "optB86b-vdW": 1.15}, {"member": "In", "note": "A host atom's hop limits the path, and atoms can take wrong sites well under its top. Cycles with two host atoms on wrong sites weren't tried, so the barrier is an upper bound. Its own record lists a doubt.", "r²SCAN": 1.85, "PBEsol": 1.31, "RPBE": 1.54, "optB86b-vdW": 1.47}, {"member": "Sn", "r²SCAN": 1.73, "PBEsol": 1.3, "RPBE": 1.46, "optB86b-vdW": 1.43}, {"member": "Sb", "r²SCAN": 1.21, "PBEsol": 0.88, "RPBE": 0.98, "optB86b-vdW": 0.98}, {"member": "Os", "r²SCAN": 1.41, "PBEsol": 1.2, "RPBE": 1.22, "optB86b-vdW": 1.26}, {"member": "Ir", "r²SCAN": 1.39, "PBEsol": 1.18, "RPBE": 1.22, "optB86b-vdW": 1.21}, {"member": "Pt", "r²SCAN": 1.32, "PBEsol": 1.03, "RPBE": 1.11, "optB86b-vdW": 1.09}, {"member": "Au", "r²SCAN": 1.31, "PBEsol": 0.92, "RPBE": 1.06, "optB86b-vdW": 1.02}, {"member": "Bi", "r²SCAN": 1.32, "PBEsol": 1.01, "RPBE": 1.1, "optB86b-vdW": 1.12}], "agreement": {"margin": 0.05, "PBEsol against r²SCAN": {"on_each_member's_sign": {"agree": 22, "disagree": 0}, "on_each_pair's_order": {"agree": 187, "disagree": 4, "too_close_to_tell": 40}, "mean_difference": -0.315, "mean_absolute_difference_as_percent_of_the_mean_size": 25.7, "mean_absolute_difference_in_changes_between_members_as_percent_of_their_mean_size": 37.9}, "RPBE against r²SCAN": {"on_each_member's_sign": {"agree": 22, "disagree": 0}, "on_each_pair's_order": {"agree": 194, "disagree": 0, "too_close_to_tell": 37}, "mean_difference": -0.214, "mean_absolute_difference_as_percent_of_the_mean_size": 17.4, "mean_absolute_difference_in_changes_between_members_as_percent_of_their_mean_size": 19.3}, "optB86b-vdW against r²SCAN": {"on_each_member's_sign": {"agree": 22, "disagree": 0}, "on_each_pair's_order": {"agree": 186, "disagree": 2, "too_close_to_tell": 43}, "mean_difference": -0.225, "mean_absolute_difference_as_percent_of_the_mean_size": 18.3, "mean_absolute_difference_in_changes_between_members_as_percent_of_their_mean_size": 26.9}}}]}